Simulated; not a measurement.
{"formula": "Ba6SrIn2", "space_group": "C2/m", "property": "Bader charges", "method": {"name": "r²SCAN, with Bader's analysis of the density", "program": "our DFT code", "known_error": "In our tests on over 100 crystals, our DFT code's and VASP's mean charges of an element differed by 0.01 e in the median, and by about 0.3 e at most, in perchlorates, where our DFT code's match a calculation with all the electrons."}, "notes": ["A Bader charge is not an oxidation state: in a salt it's usually smaller, and in an alloy it also counts how the atoms share the space.", "Our own script averages the atoms' charges, and gives any maximum of the density on a bond between two like atoms of a non-metal or metalloid to those atoms.", "Electrons between the atoms, as in an electride, count as an atom's unless the density has a maximum there."], "caution": "The crystal's structure or ground state is in some doubt; see the notes after the results.", "values": {"mean_charges_e": {"Ba": 0.48, "Sr": 1.15, "In": -2.01}, "mean_basin_volumes_Å3": {"Ba": 50.0, "Sr": 29.6, "In": 63.6}}, "structure": {"cell": {"a": 15.349, "b": 4.355, "c": 14.891, "beta": 113.47}, "sites": [["Ba", "4i", 0.0513, 0, 0.3098], ["Ba", "4i", 0.3087, 0, 0.1232], ["Ba", "4i", 0.3274, 0, 0.3971], ["Sr", "2a", 0, 0, 0], ["In", "4i", 0.3382, 0, 0.8083]], "relaxed_in": "r²SCAN", "starting_structure": "a calculated one from the Alexandria database"}, "ground_state": {"method": "r²SCAN", "program": "our DFT code", "energy_above_hull_meV_per_atom": 56, "magnetic_order": "ferromagnetic", "kind_of_order_is_decided_in_this_method": false}, "notes_on_the_results": {"notes": ["The remaining notes are on the crystal's structure and ground state.", "The magnetic order is undecided, since a rougher run with opposed spins, which are slight within the atomic spheres, ended near or below parallel spins and wasn't followed up. DFT often gives a metal weak moments that the real one lacks, so this one's may not be real."]}, "run_times": {"this_property": ["Our DFT code, r²SCAN single point with Bader charges (9 atoms, 288 k-points, spin-polarised): 1.7 min on 16 vCPUs (AMD EPYC)."]}}